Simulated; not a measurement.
{"formula": "LaPt2Al5", "space_group": "Immm", "property": "orbital make-up of the electronic states", "method": {"name": "r²SCAN, with Löwdin's projections of the states", "program": "our DFT code", "known_error": "In our tests on 61 crystals, our DFT code and VASP agreed within 0.05 eV on a centre and 1 point on a share nine times in ten, but another choice of orbitals often changes a share by 10 to 60% of itself, and typically moves a centre by 0.1 eV, or by 0.3 for an early metal's d and 0.7 for a metal's p."}, "notes": ["Our DFT code projects the states on free atoms' orbitals, made orthogonal by Löwdin's method, and our own script averages over energy, so counts and shares are approximate.", "A shell's centre is the mean energy of the middle 80% of its filled states, over all its element's atoms, and its marks are the means around their 10% and 90% points. Its count includes its share of the bonds, so a formally empty shell has one too.", "Energies are from the Fermi level, and states are counted down to −12 eV, or −17 for La 5d and Al 3p. A shell may have gaps between its marks, so its centre is a mean and needn't be a level. Weight in a distant band can pull a mark far out, and the centre too.", "Densities of states are of both spins, and are converged to about 5%, except beside narrow peaks and in dips. Those at the Fermi level are averaged over about 0.1 eV, so beside a steep edge they take in its tail.", "The rest of the states lies in shells that aren't named, such as most elements' outer s, or in no orbital, as between the atoms. Most metals' empty p shells aren't projected on, so their neighbours' counts and shares take in part of that weight.", "The d shell of La is wide enough to take in part of the neighbours' states, so its weight in the filled states and at the Fermi level can be too high.", "The f shell of La is empty in the free atom, so its count is mixed in from other states, and its weight in the filled states and at the Fermi level depends much on the projection.", "These states are calculated without spin–orbit coupling, which would split Pt 5d."], "structure": {"cell": {"a": 4.136, "b": 7.255, "c": 9.962}, "sites": [["La", "2a", 0, 0, 0], ["Pt", "4j", 0.5, 0, 0.2608], ["Al", "2d", 0.5, 0, 0.5], ["Al", "8l", 0, 0.1887, 0.3459]], "relaxed_in": "r²SCAN", "starting_structure": "a calculated one, made by putting other elements into a structure from the Materials Project or the Crystallography Open Database and relaxing it with the learned potential PET-OMat"}, "values": {"filled_shells": {"La 5d": {"electrons_per_atom": 2.1, "centre_eV": -2.59, "lower_mark_eV": -6.4, "upper_mark_eV": -0.5}, "La 4f": {"electrons_per_atom": 0.2, "centre_eV": -1.65, "lower_mark_eV": -5.0, "upper_mark_eV": -0.2}, "Pt 5d": {"electrons_per_atom": 9.0, "centre_eV": -4.61, "lower_mark_eV": -6.0, "upper_mark_eV": -2.6}, "Al 3p": {"electrons_per_atom": 2.1, "centre_eV": -3.81, "lower_mark_eV": -8.0, "upper_mark_eV": -0.8}}, "states_at_the_fermi_level_per_eV_per_atom": 0.26, "mean_states_per_eV_per_atom_in_ranges_from_the_fermi_level": {"−1.5 to 0 eV": 0.38, "−0.3 to 0 eV": 0.26, "0 to 0.3 eV": 0.3, "0 to 1.5 eV": 0.33}, "shares_at_the_fermi_level_percent": {"Al 3p": 47, "La 5d": 18, "Pt 5d": 13, "La 4f": 5, "the rest": 17}, "states_at_the_fermi_level_per_eV_per_atom_of_its_element": {"La 5d": 0.39, "La 4f": 0.1, "Pt 5d": 0.14, "Al 3p": 0.2}}, "ground_state": {"method": "r²SCAN", "program": "our DFT code", "energy_above_hull_meV_per_atom": 12, "magnetic_order": "none"}, "notes_on_the_results": {"notes": ["Within 1.5 eV of the Fermi level the density of states, per eV and atom and averaged over about 0.1 eV, is highest (0.61) at the upper end of that range. Within 1.5 eV of the Fermi level it is lowest (0.25) at +0.70 eV."]}, "run_times": {"this_property": ["Our DFT code, r²SCAN single point with density of states (8 atoms, 10×10×10 k-mesh, 18×18×18 k-mesh for the density of states): 32 s on 16 vCPUs (AMD EPYC)."]}}